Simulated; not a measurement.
{"step": "SiClN(C(CH3)(NCH3))(CH3)* → SiN(C(CH3)(NCH3))(CH3)* + Cl*", "face": "NiSi(111)", "about": "Part of a network of reactions for the thermal atomic layer deposition of NiSi on itself. The slab was cut from the crystal at rev-vdW-DF2's lattice (a = 5.156, b = 3.364, c = 5.600 Å), and is 8.2 Å thick, with its lowest 57% of atoms held and Ni and Si outermost. In rev-vdW-DF2 it had the lowest surface energy, by only 1 to 3%, of 39 endings of 9 low-index faces that aren't polar, each in its smallest cell, at chemical potentials midway between those of the film's equilibria with its two neighbouring solids. In rev-vdW-DF2's tests of this slab with Cl, CO and an adatom, a finer k-mesh than the energies' moved an energy of adsorption by up to 0.01 eV (0.8%), a wider cell (where the site was the same) by 0.009 eV (0.7%), and more held layers by 0.03 eV (2.3%), where the percentages are of those energies' mean size.", "method": "Plane-wave PAW DFT in our DFT code. rev-vdW-DF2 made the structures and vibrations, from starts that learned potentials proposed, and r²SCAN+rVV10, optB88-vdW and RPBE are single points on those structures. optB88-vdW is close kin to rev-vdW-DF2, so their agreement shows little, and RPBE has no dispersion, so it binds large fragments too weakly. A star marks what is adsorbed. Each fragment is alone in its cell on a clean face, where a film that grows is crowded and rough. Energies are electronic, with no zero-point energy unless they say so. The slab is Ni42Si48, with its lowest 51 atoms held, in a cell of 1.16 nm² by 27.5 Å, with a dipole correction. Its k-mesh is 2×2 shifted for structures and 3×3 shifted for energies, which are extrapolated from a Gaussian smearing of 0.2 eV. Each energy had a search for lower electronic states. rev-vdW-DF2's also tested for a magnet, and the other methods have spin only where it found one. Wavenumbers are with the slab held still, so by the reduced mass the stretch of a bond to one of its atoms is too low, by up to about half where that atom is much the lighter. Reactants and products are each at their lowest found, and apart, from runs that aren't among those timed here. Atoms count as bonded within 1.22 times the sum of their covalent radii plus 0.1 Å, and hollows of different stacking aren't told apart.", "search": "The learned potential PET-MAD began 18 scans and 40 guesses with the bonds half made, and refined the lowest, which it also tried at 24 other places. Another learned potential climbed from 32 copies of the lowest tops. DFT tried 3 of the lowest paths, and a lower one may exist. Moves between sites and conformers are taken to be faster than the step. One calculator jumped between all these structures, which is the likely cause of any warning on its trajectory's energy.", "known_errors": ["Against 15 barriers of small molecules on Ru, Rh, Ir and NiAl, derived from measurements (three are those of functionals that match molecular beams, one of them RPBE), the mean absolute error was 0.41 eV (46% of the mean size) in rev-vdW-DF2, 0.50 (55%) in r²SCAN+rVV10, 0.35 (39%) in optB88-vdW and 0.16 (18%) in RPBE. On average rev-vdW-DF2 put the 7 from the gas 0.56 eV (77%) too low, the 5 splittings on the surface 0.29 eV (31%) too low and the 3 recombinations 0.28 eV (22%) too high. In rev-vdW-DF2, 29 differences between them of over 0.2 eV (0.87 on average) were 58% off, and 86% had the right sign. So rev-vdW-DF2 missed our pass mark (0.2 eV and 25%, with differences under 50% off and 85% right in sign). RPBE met it. Trends between faces are barely tested. No measured case had a halogen, a precursor or a large ligand, or was on Mo or a silicide.", "A random 162 steps were searched again on PET-MAD alone, about three times as hard and from another seed. In rev-vdW-DF2 its top was over 0.1 eV lower (about 14% of a typical barrier) in 24, and that much higher in 11. Only 10 of the lower ones were converged saddles that lead to the products, and those were at most 0.5 eV lower.", "As a test of the program alone, VASP made r²SCAN+rVV10 single points on the same structures for 1099 steps of smaller fragments without spin. Its barriers differed from our DFT code's by a mean 0.004 eV (0.6% of their mean size), and by at most 0.03."], "outcome": "The top is a saddle that was converged on DFT's forces, with a negative curvature along its mode. DFT relaxations from its two sides gave the structures before and after it. Those could stop at 0.05 eV/Å, so either may be a shelf and no true minimum.", "top_above_the_reactants_eV": {"rev-vdW-DF2": 0.12, "r²SCAN+rVV10": 0.05, "optB88-vdW": 0.17, "RPBE": -0.14, "range": "0.31 eV, 258% of their mean size (0.12 eV without RPBE)"}, "reaction_energy_eV": {"rev-vdW-DF2": -0.86, "r²SCAN+rVV10": -1.11, "optB88-vdW": -0.77, "RPBE": -1.31, "range": "0.54 eV, 53% of their mean size (0.34 eV without RPBE)", "signs": "agree"}, "rates": {"about": "By transition-state theory, at kT/h over the highest in free energy of the top and the two sides, with no tunnelling, diffusion or count of equivalent paths. Where two fragments meet, a constant is per site, and is to be multiplied by both coverages. The adsorbate's atoms vibrate harmonically on a rigid slab, with imaginary modes and those under 50 cm⁻¹ raised to that, which understates the entropy of what is loosely bound.", "°C": [200, 300, 400], "forward": {"rev-vdW-DF2_zero_point_change_to_the_top_eV": 0.04, "rev-vdW-DF2_prefactor_over_the_top_at_300_°C_per_s": "2.1e+13", "log10_rate_constant_per_s": {"rev-vdW-DF2": [11.5, 11.9, 12.1], "r²SCAN+rVV10": [12.3, 12.5, 12.6], "optB88-vdW": [11.1, 11.5, 11.8], "RPBE": [13.0, 13.1, 13.1], "range": [1.9, 1.6, 1.3], "range_without_RPBE": [1.2, 1.0, 0.8]}}, "backward": {"rev-vdW-DF2_zero_point_change_to_the_top_eV": 0.0, "rev-vdW-DF2_prefactor_over_the_top_at_300_°C_per_s": "9.5e+11", "log10_rate_constant_per_s": {"rev-vdW-DF2": [1.5, 3.3, 4.6], "r²SCAN+rVV10": [-0.3, 1.8, 3.3], "optB88-vdW": [2.1, 3.8, 5.0], "RPBE": [-1.8, 0.6, 2.3], "range": [3.9, 3.2, 2.7], "range_without_RPBE": [2.4, 2.0, 1.7]}}}, "in_rev-vdW-DF2": {"apart": {"SiClN(C(CH3)(NCH3))(CH3)*": "N to 1 Si (×2); C to 1 Si; Si to 3 Si", "SiN(C(CH3)(NCH3))(CH3)*": "N to 1 Si; Si to 3 Ni and 3 Si", "Cl*": "Cl to 1 Si"}, "along_the_path": {"before": {"eV_against_the_top_on_the_structures_mesh": -0.1, "parting_Si16–Cl17_Å": 2.17, "bonded": "N to 1 Si; Si to 1 Ni and 2 Si"}, "top": {"eV_against_the_top_on_the_structures_mesh": 0.0, "parting_Si16–Cl17_Å": 2.51, "bonded": "N to 1 Si; Si to 1 Ni and 2 Si; Cl to 1 Si"}, "after": {"eV_against_the_top_on_the_structures_mesh": -0.16, "parting_Si16–Cl17_Å": 3.65, "bonded": "N to 1 Si; Si to 1 Ni and 2 Si; Cl to 1 Si"}}, "at_the_top": {"bonds_to_the_slab_Å": {"N5–Si(s)": [1.89], "Si16–Ni(s)": [2.18], "Si16–Si(s)": [2.27, 2.7], "Cl17–Si(s)": [2.38]}, "own_bonds_Å": {"C1–N5": 1.47, "N5–C6": 1.33, "C6–C7": 1.5, "C6–N11": 1.35, "N11–C12": 1.48, "N11–Si16": 1.83, "Si16–Cl17": 2.51}, "bader_charge_e": -0.58, "bader_charges_e": {"C1": 0.3, "N5": -1.36, "C6": 1.02, "C7": 0.02, "N11": -1.4, "C12": 0.32, "Si16": 0.94, "Cl17": -0.68}, "work_function_eV": {"clean": 4.92, "with_it": 3.42}, "d_band_centre_of_the_bonded_atoms_when_clean_eV": -2.02, "largest_move_of_a_slab_atom_Å": 0.91, "wavenumbers_cm-1": "66i 49 82 87 117 137 162 172 177 201 211 238 252 287 314 371 392 422 444 531 570 658 842 968 1003 1025 1081 1093 1110 1137 1148 1349 1365 1383 1412 1418 1433 1439 1444 1451 1460 1506 2919 2939 2949 2983 3013 3014 3030 3033 3075", "structure_Å": "C1 0.00 0.00 2.30; H2 -0.62 0.17 1.42; H3 0.11 0.96 2.83; H4 -0.53 -0.71 2.95; N5 1.30 -0.53 1.87; C6 2.24 -0.70 2.80; C7 1.97 -0.25 4.21; H8 1.95 0.85 4.27; H9 2.73 -0.62 4.91; H10 0.99 -0.61 4.54; N11 3.44 -1.24 2.50; C12 4.59 -0.86 3.34; H13 4.48 0.17 3.69; H14 4.73 -1.54 4.20; H15 5.50 -0.90 2.72; Si16 3.74 -2.22 0.98; Cl17 5.64 -3.49 2.00; Si(s) 1.68 -0.75 0.03; Si(s) 4.66 -0.74 -0.49; Ni(s) 2.11 -3.09 -0.18; Si(s) 6.83 -3.84 -0.03"}}, "notes": ["In RPBE the top lies below the reactants or the products, so the barrier is only the rise to the higher of those."], "notes_on_the_results": {"doubts": ["The top moves an atom of the slab by 0.91 Å, so it doesn't simply lie on the face as that was cut."]}, "run_times": ["a search for a fragment's poses with the learned potential PET-MAD (107 atoms): 878 s on 16 vCPUs (AMD EPYC).", "a search for a step's saddles with the learned potential PET-MAD (107 atoms): 1,054 s on 16 vCPUs (AMD EPYC).", "rev-vdW-DF2 search for a saddle and its ends in our DFT code, with the learned potential PET-MAD choosing the steps, 2 runs (107 atoms): 454 to 2,340 s each on 16 vCPUs (Intel Xeon).", "rev-vdW-DF2 relaxation of a slab in our DFT code (90 atoms): 40 s on 16 vCPUs (AMD EPYC).", "rev-vdW-DF2 single point on a slab in our DFT code, with a search for lower electronic states, 3 runs (90 to 107 atoms): 25 to 937 s each on 16 vCPUs (AMD EPYC).", "r²SCAN+rVV10 single point on a slab in our DFT code, with a search for lower electronic states, 2 runs (90 to 107 atoms): 171 to 202 s each on 16 vCPUs (AMD EPYC).", "optB88-vdW single point on a slab in our DFT code, with a search for lower electronic states, 2 runs (90 to 107 atoms): 38 to 107 s each on 16 vCPUs (AMD EPYC, Intel Xeon).", "RPBE single point on a slab in our DFT code, with a search for lower electronic states, 2 runs (90 to 107 atoms): 40 to 52 s each on 16 vCPUs (AMD EPYC).", "searches for saddles and their ends with a learned potential, and not DFT (107 atoms): 34 s on one shared H100.", "rev-vdW-DF2 force constants of an adsorbate by finite differences in our DFT code, 3 runs (107 atoms): 500 to 688 s each on 16 vCPUs (AMD EPYC)."]}